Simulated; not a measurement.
{"formula": "Ag2SnTe2Se", "space_group": "Cmc2_1", "property": "point defect", "of": {"defect": "Se vacancy"}, "method": {"name": "r²SCAN+rVV10 supercell at one k-point, searched from several starting structures in PBEsol, corrected for its size, and set against HSE06's band edges", "program": "VASP 6.6.1, with our DFT code for the band edges and the permittivity, and pydefect 0.10.1 for the correction", "known_error": "Seven anion vacancies' levels were 0.6 eV from measured ones on average; formation energies were 0.5 eV off for Schottky and Frenkel pairs, nearly all in halides, and a like calculation of neutral oxygen vacancies was 0.8 eV off."}, "notes": ["Charges from +2 to −2 were calculated, in a supercell of 48 atoms whose images lie 10.5 Å apart. There, at one mean-value k-point, away from Γ, VASP relaxed twelve defect structures with PBEsol, and then, with r²SCAN+rVV10, the best at each charge that the defect held. A relaxation stops, often at its first step in the second functional, once it is predicted to gain under 4 meV more in the first or 8 meV in the second, and that gain is counted. One that runs out of steps may have up to 50 meV left. The size correction (after Kumagai and Oba) uses a static permittivity of 12.0 to 14.3 by axis, from our DFT code's perturbation theory with r²SCAN. That functional gives this crystal a direct gap of only 0.20 eV, so the permittivity is a rough one, from a coarse k-mesh that avoids the points of high symmetry.", "The remaining notes are on the crystal's structure and ground state.", "The ground state's two gaps alone don't show whether spin–orbit coupling has inverted the bands.", "r²SCAN+rVV10 puts Cu's and Ag's filled d levels too high, so such a compound's gap is typically 0.6 to 1.1 eV too narrow, and can close."], "caution": "Some of these results are doubtful; see the notes after them.", "values": {"host_band_gap_eV": 0.54, "stable_charges": [0, -1, -2], "transition_levels": [{"charges": "0/-1", "above_valence_band_eV": 0.11, "below_conduction_band_eV": 0.43, "kind": "probably a shallow acceptor"}, {"charges": "-1/-2", "above_valence_band_eV": 0.22, "below_conduction_band_eV": 0.32}], "formation_energy_with_fermi_level_at_valence_band_top_eV": {"0": 1.82, "-1": 1.93, "-2": 2.15}, "formation_energy_with_fermi_level_in_mid_gap_eV": 1.61, "growth_for_these_energies": {"favours_the_defect": "most", "chemical_potentials_from_elements_at_0_K_eV": {"Se": -0.31}, "in_equilibrium_with": ["the phases into which the crystal would decompose, in its place", "elemental Te", "solid Ag₂Te from the Materials Project", "solid SnSe₂ from the Materials Project", "solid AgSnTe₂ (structure by analogy)"]}, "unpaired_electrons": {"0": 0, "-1": 1, "-2": 0}}, "structure": {"cell": {"a": 13.449, "b": 7.629, "c": 7.246}, "sites": [["Ag", "8b", 0.1559, 0.1683, 0], ["Sn", "4a", 0, 0.3402, 0.494], ["Te", "8b", 0.1681, 0.1746, 0.379], ["Se", "4a", 0, 0.3385, 0.8631]], "relaxed_in": "r²SCAN+rVV10", "starting_structure": "a calculated one from the Alexandria database"}, "ground_state": {"method": "r²SCAN+rVV10", "program": "our DFT code", "energy_above_hull_meV_per_atom": 58, "magnetic_order": "none"}, "notes_on_the_results": {"notes": ["Aligned by the mean electrostatic potential, HSE06's valence-band top lies 0.27 eV below r²SCAN+rVV10's, and its conduction-band bottom 0.11 eV above r²SCAN+rVV10's, whose gap is 0.15 eV with the supercell's settings. These values leave out spin–orbit coupling, which narrows the ground state's gap by 0.09 eV. Unless it is said below, a deep level stays put while those edges move, so its depth changes by that edge's shift.", "At a charge of 0 and −1 the hole has a wide orbital made of the band's own states, so that hole's energy is counted from the valence-band top, and moves with it from r²SCAN to HSE06.", "At a charge of 0, its 2 nearest Sn (at first 2.63 to 2.67 Å away) move about 0.5 Å inwards, and its 2 nearest Ag (at first 2.66 Å away) move about 0.6 Å outwards. At a charge of −1, with one unpaired electron and 50% of the atoms' spin on two Sn, four Te and one Se, its 2 nearest Sn (at first 2.63 to 2.67 Å away) move about 0.55 Å inwards, and its 2 nearest Ag (at first 2.66 Å away) move about 0.6 Å outwards. At a charge of −2, its 2 nearest Sn (at first 2.63 to 2.67 Å away) move by 0.5 to 0.8 Å inwards, and its 2 nearest Ag (at first 2.66 Å away) move about 0.5 Å outwards.", "These energies put the crystal 58 meV per atom above its competing phases of other formulas, so it is taken as level with them, which narrows the chemical potentials' range or fixes them.", "The following capture's numbers are only for information, and aren't settled, since a carrier has a wide orbital, which so small a cell confines. At a charge of −1 the defect can capture an electron from the conduction-band bottom, which frees 0.32 eV. The atoms then move, by 5.9 amu^½ Å in mass-weighted distance, and give 0.20 eV to phonons, so the emission peaks at 0.12 eV. Of that relaxation, 0.05 eV is the correction for the cell's size, mostly for the ions' polarisation beyond it. The motion and its forces are only those within the cell. By the forces that set off that motion, the phonons' mean energy is 8 meV, and so the Huang–Rhys factor is 24. That makes the band 0.09 eV wide at half its height in the cold, and 0.24 eV at 300 K. The two states' parabolas cross 0.02 eV up, which is the classical barrier to capture without light. Any error in HSE06's gap passes into these energies.", "No growth is in equilibrium with so unstable a crystal. Its own atoms' chemical potentials are on average 0.06 eV higher than those that are used, and one element's may be many times that, which would shift the formation energies, but not the levels.", "The level (0/−1) is probably shallow, since nearly all of its depth is the correction for the cell's size. The charge −1 is stable by only 0.06 eV, which is within this method's error, so it may not be stable at all."]}, "run_times": {"this_property": ["Our DFT code, r²SCAN single point, 2 runs (12 atoms): 32 s (36 k-points) and 43 s (5×5×5 k-mesh) on 4 vCPUs (Intel Xeon).", "Our DFT code, r²SCAN single point with band energies, 2 runs (12 atoms, 72 k-points): 37 s (bands at 11 k-points) and 3.5 min (bands at 76 k-points) on 4 vCPUs.", "Our DFT code, HSE06 single point with band energies, 2 runs (12 atoms, 48 k-points): 4.6 min (bands at 2 k-points) and 5.1 min (bands at 4 k-points) on 16 vCPUs (AMD EPYC).", "Our DFT code, HSE06 single point (12 atoms, 48 k-points): 3.4 min on 16 vCPUs (AMD EPYC).", "Our DFT code, r²SCAN single point with band energies (12 atoms, 64 k-points, bands at 4 k-points): 21 s on 4 vCPUs (AMD EPYC).", "Our DFT code, r²SCAN DFPT permittivity and Born charges with their ground state (12 atoms, 3×3×3 k-mesh): 3.4 min on 16 vCPUs (AMD EPYC).", "Our DFT code, r²SCAN DFPT Γ-point phonons with their ground state (12 atoms, 3×3×3 k-mesh): 40 min on 16 vCPUs (AMD EPYC).", "pydefect, finite-size charge corrections, 13 runs: 2 to 3 s each on 4 vCPUs (AMD EPYC), summing to 29 s.", "Its runs, timed or not, include those on the perfect crystal, and any on an element, but not those behind its hull of competing phases."]}}